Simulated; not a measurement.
{"property": "the formation energy and dipole of a step, from a vicinal face", "crystal": "fcc Rh", "terrace": "(111)", "step": "the B step (close-packed, with a triangular microfacet)", "vicinal_face": "(331)", "PBEsol_sizes_ang": {"terraces' width": 5.39, "step's period": 2.67, "step's height": 2.18}, "series": ["The B step (close-packed, with a triangular microfacet) on Rh(111), by the terraces' width", "The B step (close-packed, with a triangular microfacet) between (111) terraces, on the (331) faces of fcc crystals, by the crystal"], "method": "Plane-wave PAW DFT in VASP 6.6.1, in r²SCAN+rVV10, PBEsol, RPBE and LDA, with the dataset Rh (made for PBE), a cutoff of 400 eV and 0.3 eV of first-order Methfessel–Paxton smearing, from which the energies are extrapolated to none. In rVV10, b is 11.95. PBEsol relaxed the atoms, keeping their symmetry, until no force passed 0.005 eV/Å, with rough real-space projectors and 48 k-points in the whole zone. Each method's energy is a single point on that structure, stretched to the method's own bulk lattice, on 260 k-points in PBEsol and as dense a mesh in the others. Each slab's energy includes a small correction for the truncation of its Ewald sum. The runs have no spin. There is no spin–orbit, zero-point or thermal term. No reconstruction was tried, though some real faces and edges have one.", "definitions": "A vicinal face is a regular staircase of terraces and steps, each one layer high. The step's energy is the face's energy less that of its terraces, for each period or length of step, so it includes the steps' interaction at this spacing. The terraces' part is read from a straight line through the energies of relaxed flat slabs of 4 to 12 layers, whose single points have 1764 k-points, at as many Rh atoms for the area projected on the terrace. That fit, and the mean that gives the terrace's work function, weight the thicker slabs more. The dipole is the fall in the work function from the flat terrace's, times the face's area for each period of step and the vacuum's permittivity, and is positive with its positive end outward. Each slab was cut from the bulk crystal with a centre of inversion, so that its two faces are alike, and no atom is held. Lengths are in Å, and atoms are listed from the outermost in. Neighbours are those within 3.20 Å as cut. An atom's move and the mean change in its distances to them are from the slab as cut. Its d centre is the mean energy of its filled d states, relative to the Fermi level.", "known_errors": "This method missed our check against 13 measured step energies, some of which are free energies at high temperature. r²SCAN+rVV10's median error was 17% (PBEsol 11%, LDA 14%, RPBE 41%), within our mark of 20%, but only 61% of clearly different pairs came in the right order, where we asked for 80%. Its eight values on Cu, Ag, Pt and Pb were all within 20%, and two on TiN(100) within 31%. On Nb(110) it was five times the measured value, whose surface probably held oxygen. Its dipoles were 28% under the measured one on Cu(111), and 76% under on Pt(111). In PBEsol tests, steps' energies on Cu(111), Cu(100), Ru(0001), Mo(110) and Ir(111) stayed within ±1.5% in slabs 16 to 24 Å thick. Al's were up to 17% higher at 18 Å than at 24 Å with a denser k-mesh and wider smearing, and their dipoles were up to 3.5 times as large, or of the other sign. From 24 to 36 Å, four of Al's then stayed within ±3%, though their dipoles still moved by 10 to 28%. One on Ir(110) varied by ±9% from 18 to 30 Å, one on Pb(100) by ±10% from 18 to 24 Å, and one on Pb(111) by ±13% from 18 to 36 Å. On wide terraces of Cu and Ag, a k-mesh 1.7 times as dense each way moved them by 1 to 3%. Relaxing in each method moved those on Cu, Ru, Mo and TiN(100) by at most 0.5%. None of 13 steps found a lower structure when shaken in a cell twice as long.", "step_energy_meV_per_period": {"r²SCAN+rVV10": 527, "PBEsol": 536, "RPBE": 414, "LDA": 569}, "step_energy_meV_per_ang": {"r²SCAN+rVV10": 196.3, "PBEsol": 200.7, "RPBE": 152.3, "LDA": 214.3}, "agreement": "The methods agree on its sign, and their range is 30% of their mean.", "changes_in_PBEsol's_energy_per_period_in_numerical_checks": {"a slab about 13 Å thick in place of 18": "-4 meV (1%)", "a k-mesh about 1.25 times as coarse each way": "+0 meV (0%)", "the two flat slabs of the nearest thicknesses in place of the line through all": "-2 meV (0%)"}, "trial_with_spin": "In r²SCAN+rVV10, on the relaxation's k-mesh and begun with 1 μB on each transition-metal atom, the thinner slab kept up to 0.45 μB on an atom, and changed in energy by -1 meV for each period of step, with its terrace and all that lies beneath.", "vicinal_face's_surface_energy_J_per_m2": {"r²SCAN+rVV10": 2.962, "PBEsol": 2.82, "RPBE": 2.096, "LDA": 3.025}, "vicinal_face's_work_function_eV": {"r²SCAN+rVV10": 4.81, "PBEsol": 4.87, "RPBE": 4.58, "LDA": 5.14}, "step_dipole_debye_per_period": {"r²SCAN+rVV10": 0.175, "PBEsol": 0.173, "RPBE": 0.164, "LDA": 0.167}, "change_in_PBEsol's_dipole_on_the_thinner_slab": "+0.005 debye (3%)", "in_PBEsol": {"missing_neighbours_per_period_beyond_the_terraces'": 2.0, "estimate_from_the_terrace's_energy_and_square_roots_of_neighbour_counts_meV_per_period": 704, "fall_in_the_step's_energy_by_relaxation_meV_per_period": 86, "slab": {"face": "(331)", "atoms": {"Rh": 19}, "thickness_in_the_terrace's_layers": 8.1, "cell_ang": [[2.669, 0.0, 0.0], [1.334, 5.816, 0.0], [0.0, 0.0, 27.6]], "upper_face's_atoms_that_lack_neighbours": ["Rh at 2.67 1.80 21.46; 7 neighbours; moved by +0.00 -0.03 -0.13; bonds -2.0%; d centre -2.34 eV", "Rh at 2.67 5.52 20.67; 9 neighbours; moved by +0.00 +0.01 -0.05; bonds -1.3%; d centre -2.69 eV", "Rh at 1.33 3.41 19.90; 11 neighbours; moved by +0.00 +0.04 +0.04; bonds -0.3%; d centre -2.95 eV"]}}, "terrace's_surface_energy_J_per_m2": {"r²SCAN+rVV10": 2.615, "PBEsol": 2.445, "RPBE": 1.817, "LDA": 2.623}, "terrace's_work_function_eV": {"r²SCAN+rVV10": 5.23, "PBEsol": 5.29, "RPBE": 4.96, "LDA": 5.54}, "bulk_lattices_ang": {"r²SCAN+rVV10": {"a": 3.795}, "PBEsol": {"a": 3.774}, "RPBE": {"a": 3.848}, "LDA": {"a": 3.754}}, "run_times": ["r²SCAN+rVV10 fit of a bulk lattice, in VASP (1 atoms): 94 s on 16 vCPUs (AMD EPYC).", "PBEsol fit of a bulk lattice, in VASP (1 atoms): 28 s on 16 vCPUs (Intel Xeon).", "RPBE fit of a bulk lattice, in VASP (1 atoms): 28 s on 16 vCPUs (AMD EPYC).", "LDA fit of a bulk lattice, in VASP (1 atoms): 46 s on 16 vCPUs (AMD EPYC).", "PBEsol relaxation of a slab, in VASP, 11 runs (4 to 19 atoms): 37 to 351 s each on 16 vCPUs (AMD EPYC).", "r²SCAN+rVV10 single point of a slab, in VASP, 13 runs (4 to 19 atoms): 109 to 1,306 s each on 16 vCPUs (AMD EPYC, Intel Xeon).", "PBEsol single point of a slab, in VASP, 12 runs (4 to 19 atoms): 33 to 590 s each on 16 vCPUs (AMD EPYC).", "RPBE single point of a slab, in VASP, 10 runs (4 to 19 atoms): 57 to 421 s each on 16 vCPUs (AMD EPYC, Intel Xeon).", "LDA single point of a slab, in VASP, 10 runs (4 to 19 atoms): 38 to 440 s each on 16 vCPUs (AMD EPYC)."]}